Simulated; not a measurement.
{"formula": "HfCoAs2", "space_group": "P4/nmm", "property": "magnetic ground state among collinear orders", "method": {"name": "r²SCAN", "program": "dft", "known_error": "On metals of V to Ni other than oxides and halides in our tests, it told rightly whether a magnet has a net moment or is an antiferromagnet in 82 of 96, made strong magnets' net moments 14% too large on average, and gave moments to 13 of 22 that have no magnetic order. Its competing phases and elements may have used any of our builds. Put on one zero, their energies agreed within 0.13 meV per atom in nine of ten, but about one magnetic run in fifty ended in another state."}, "notes": ["The moments are spins alone, and a site's is that within a sphere whose radius is about 0.4 of its atom's shortest bond.", "The values with spin–orbit coupling rest on a further run, with no atom moved and the spins started along c. All the others leave it out.", "Moments that are too large can reverse the polarisation's sign, as they do in iron.", "r²SCAN puts the magnetic metals Cr, Fe and Co too low in energy beside many of their compounds, so one that has been made can seem unstable, most of all where that element is among its competing phases.", "In our tests r²SCAN made most magnetic metals' net moments too large, a few by over half. A weak moment can be several times too large, and even a large one may not be real."], "caution": "Some of these results are doubtful; see the notes after them.", "structure": {"origin_choice": 2, "cell": {"a": 3.841, "c": 8.647}, "sites": [["Hf", "2c", 0.25, 0.25, 0.2552], ["Co", "2a", 0.75, 0.25, 0], ["As", "2b", 0.75, 0.25, 0.5], ["As", "2c", 0.25, 0.25, 0.8452]], "relaxed_in": "r²SCAN", "starting_structure": "a calculated one from the Alexandria database"}, "values": {"magnetic_order": "ferromagnetic", "kind_of_order_is_decided_in_this_method": false, "net_moment_μB_per_formula_unit": 1.04, "magnetisation_T": 0.19, "site_moments_μB": {"Co": 1.03}, "spin_polarisation_at_fermi_level_percent": -12, "with_spin_orbit": {"sizes_of_spin_moments_μB": {"Co": 1.0}, "net_spin_moment_μB_per_formula_unit": 0.99}, "without_it_on_the_same_k_points": {"sizes_of_spin_moments_μB": {"Co": 1.0}, "net_spin_moment_μB_per_formula_unit": 0.99}, "list_of_orders": [{"order": "spins opposed in none of the Co–Co pairs at 2.71 Å and half at 8.68 Å", "energy_meV_per_magnetic_atom": -2.4}, {"order": "spins opposed in none of the Co–Co pairs at 2.71 Å and all at 8.68 Å", "energy_meV_per_magnetic_atom": -1.9}, {"order": "parallel spins", "energy_meV_per_magnetic_atom": 0}, {"order": "spins opposed in 1/4 of the Co–Co pairs at 2.71 Å and none at 8.68 Å", "energy_meV_per_magnetic_atom": 51}]}, "ground_state": {"method": "r²SCAN", "program": "dft", "energy_above_hull_meV_per_atom": 89}, "notes_on_the_results": {"notes": ["By their coarse meshes of k-points, the list's energies can be several meV off.", "The polarisation is averaged over about 0.1 eV, and is negative since it favours the minority spin.", "The magnetic order is undecided, since the lowest states are too close to rank with confidence. One of them has opposed spins and no net moment, and the values are for another.", "This is the lowest state found from 13 collinear starts. The list's distances and energies, per Co, are from rougher runs with fewer k-points, on the structure relaxed from parallel spins. With the two compared states relaxed and with the full k-points, the best other state (spins opposed in none of the pairs at 2.71 Å and all at 8.68 Å) lies 1.4 meV per Co higher. The list leaves out further states, from +55 up."]}}